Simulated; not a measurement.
{"formula": "K2Te4O9", "space_group": "P2_1/c", "property": "refractive index and optical absorption", "method": {"name": "r²SCAN by independent particles, moved to HSE06's gap, without excitons, local fields, phonons or spin–orbit coupling", "program": "dft", "known_error": "In our tests on 54 crystals with direct gaps over 1.2 eV, it missed the refractive index measured below the gap by 3% on average, while Abbe numbers were about a quarter too high, and absorption near the edge was often only half the measured."}, "notes": ["If p, d or f levels of Te form a band edge, spin–orbit coupling mixes them, which can brighten a weak or forbidden transition, though not one that parity forbids, and can shrink the spread between polarisations.", "The remaining notes are on the crystal's structure and ground state.", "The gap in r²SCAN is typically 20 to 30% too narrow, by our tests."], "caution": "Some of these results are doubtful; see the notes after them.", "structure": {"cell": {"a": 7.574, "b": 17.93, "c": 8.018, "beta": 106.95}, "sites": [["K", "4e", 0.1267, 0.0885, 0.1378], ["K", "4e", 0.1574, 0.7454, 0.1272], ["Te", "4e", 0.1754, 0.0913, 0.6768], ["Te", "4e", 0.3593, 0.5787, 0.3499], ["Te", "4e", 0.38, 0.2404, 0.9596], ["Te", "4e", 0.3942, 0.5834, 0.9104], ["O", "4e", 0.1299, 0.1589, 0.8363], ["O", "4e", 0.1635, 0.006, 0.8292], ["O", "4e", 0.2022, 0.2034, 0.5204], ["O", "4e", 0.2088, 0.6448, 0.4156], ["O", "4e", 0.2601, 0.5913, 0.1014], ["O", "4e", 0.3899, 0.0576, 0.4206], ["O", "4e", 0.4075, 0.6915, 0.9177], ["O", "4e", 0.4376, 0.089, 0.7633], ["O", "4e", 0.4476, 0.1744, 0.1517]], "relaxed_in": "r²SCAN", "starting_structure": "a calculated one from the Materials Project"}, "values": {"refractive_index_at_long_wavelengths": 1.96, "electronic_permittivity": 3.85, "refractive_index_at_589_nm": 2.02, "refractive_index_at_589_nm_by_polarisation": {"at 47° from c": 1.92, "at 30° from a": 2.03, "along b": 2.11}, "birefringence_at_long_wavelengths": 0.166, "birefringence_at_589_nm": 0.191, "abbe_number": 24, "onset_of_direct_absorption_at_1_per_μm_eV": 4.43, "onset_above_band_gap_eV": 0.23, "onset_of_direct_absorption_at_10_per_μm_eV": 4.75, "direct_absorption_at_589_nm_per_μm": 0, "efficiency_of_an_ideal_solar_cell_0.5_μm_thick_by_direct_absorption_percent": 0.0}, "ground_state": {"method": "r²SCAN", "program": "dft", "energy_above_hull_meV_per_atom": 0, "magnetic_order": "none"}, "notes_on_the_results": {"notes": ["Every transition is moved up by 0.78 eV, which makes the least direct gap 4.23 eV, as in HSE06. The band gap in HSE06 is 4.19 eV, and without phonons nothing is absorbed between the two.", "The transition across r²SCAN's least direct gap, at Γ, is forbidden or nearly so: its Kane energy 2|p|²/m is under 0.01 eV. The first transition at that point whose mean Kane energy is 1 eV or more lies 1.13 eV higher.", "Some polarisation reaches 1 per μm at 4.32 eV, and at 4.55 eV all of them do, a spread of 0.23 eV. The first polarisation lies at 4° from a and the last nearly perpendicular to the ab plane, 89° apart.", "Up to 11 eV, the mean ε₂, smoothed by 0.1 eV, has a peak of 5.2 at 5.9 eV.", "Spin–orbit coupling, which is left out, narrows the least direct gap by 0.05 eV, and may move the onsets by as much.", "The onsets share the error of HSE06's gap. In our tests on crystals other than halides to which it gave 4 to 6 eV, HSE06 missed 14 measured band gaps by 0.4 eV on average, nearly always too narrow, and 28 edges of absorption by as much, either way."]}, "run_times": {"this_property": ["HSE06 single point with band energies (60 atoms, 6 k-points, bands at 7 k-points): 56 s on 32 vCPUs (AMD EPYC).", "r²SCAN single point with independent-particle optics (60 atoms, 18 k-points, 479 bands, k·p interpolation between the k-points): 2.4 min on 16 vCPUs (AMD EPYC).", "r²SCAN single point with independent-particle optics (60 atoms, 18 k-points, 1 k-point for the optics, 101 empty bands): 63 s on 16 vCPUs (AMD EPYC).", "Together these used 85 vCPU-minutes."]}}